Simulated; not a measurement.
{"material": "amorphous InGaZnO₄", "defect": "Mo in place of In", "method": "These results are calculated by density functional theory, in the hybrid HSE06 unless a key names another functional. The film is modelled by 6 periodic cells, with no surface, which were chosen from 8 for a low energy and a wide gap. First the learned potential PET-MAD-S 1.6 quenched them from the melt at about 60 K/ps, with springs to keep hot anions from pairing. r²SCAN then aged each by keeping whichever of over 100 local disturbances lowered it, and r²SCAN+rVV10 relaxed it to zero stress. Plain r²SCAN then relaxed its atoms once more. Each site is a random In atom of a cell. The film only relaxes about the defect, and isn't melted or annealed with it, so an impurity that was there during growth may be bonded otherwise. Our plane-wave PAW DFT code relaxed each charge at fixed volume and spin, first in r²SCAN (500 eV) from distorted starts and from the neighbouring charges' structures, and then in HSE06 (450 eV) from the best of those, at the k-point (¼, ¼, ¼), with Γ too for the band edges. Spin–orbit coupling and zero-point motion are left out. Charged cells have Kumagai and Oba's correction, and vertical levels that of Gake et al., both in our own code, with the film's dielectric constants from perturbation theory in r²SCAN, at Γ in one to three of its cells. A carrier that is trapped away from the defect gets a point charge of its own, even in a neutral cell. Where such a neutral has one pair and no spin, the defect's point charge is shifted by the dipole of the ions' moves. With a distant carrier the correction is rough, and can be off by more than the error stated below.", "known_error": "In our tests, mostly on vacancies, H and main-group guests in oxides and nitrides, a site's thermodynamic level in HSE06 moved by 0.05 eV in VASP at the same structures (root mean square), by 0.2 in a cell four times as large, and by 0.2 with 60% more starts, which moved a mean of six sites by 0.1. Most hardly moved, and a few by 1 eV or more. Those starts moved HSE06's vertical levels by 0.4 eV, and formation energies in both HSE06 and r²SCAN by 0.2, apart from two sites in Si₃N₄. Where we compared them, HSE06's gaps of such cells lay from about 1.5 eV under measured ones (SiO₂ and AlN) to about 1 over (Nb₂O₅), so whether a level near an edge is in a real film's gap isn't settled.", "check_against_measurements": "In HSE06, eleven vertical levels in amorphous oxides were 0.9 eV from measured absorption, photoemission and detrapping energies (root mean square), which misses our bar of 0.6, though an absorption also has the attraction that these leave out. The error in a change was 1.2 eV, against 2.1 for predicting none. HSE06's thermodynamic levels in two silicate glasses failed against redox potentials in melts: under 80% of pairs were in order, and changes were worse than predicting none. A melt compensates each charge and these cells don't, and the errors follow the defect's charge, by about 1 eV for each unit.", "definitions": "A level is the Fermi level at which two relaxed charges are equal in energy, whatever barrier lies between them. A vertical level keeps the atoms of its first charge, and has no attraction between electron and hole. Each method's edges are its own highest filled and lowest empty levels of the same cell with nothing added. They can be tail states, and they and the film's own traps can lie on the miscoordinated atoms that a fast quench leaves. U is the level at which a charge gains an electron less that at which it loses one. It is given only at sites where every carrier is on or beside the defect, and the spin on the Mo changes in both steps with no bond between anions made or broken, so its mean needn't be the difference of the mean levels. A carrier counts as spread if under about half of it lies in a sphere of 15 atoms' volume. So small a cell can't hold a shallow, hydrogen-like state. A state with no unpaired electron is spin-restricted. Each method has its own state of each charge, which is the lowest that it found before any correction, except that one with a spread carrier has to be 0.7 eV lower to count, and one with a carrier trapped elsewhere 0.5 eV. Charges that weren't tried can be lower, as the film itself can trap further carriers. A bond is any contact within 0.45 Å of the covalent radii's sum that no third atom bridges at over 80°. But two cations, or two anions, that have two N or O neighbours in common count as bonded only if they share a filled orbital near the gap. Formation energies have the Fermi level at the method's own valence edge, and exchange atoms with bcc Mo and tetragonal In. They leave out what the glass itself gained, where undoing the defect shows a gain. If the Mo held all the change, its formal valence would be the charge plus 3. An atom's spin or share is that in its Voronoi cell. Where a state lists contacts between the film's cations, two that have an N or O neighbour in common appear only if they share a filled orbital near the gap. A real bond can be missing from that list.", "charges_tried": ["+3", "+2", "+1", "0", "−1"], "site": "6 of 6", "place_angstrom": [0.25, 2.29, 8.01], "bonds_of_the_In_that_was_there_in_r2scan": "O at 2.11, O at 2.11, O at 2.13, O at 2.21, O at 2.24 Å", "the_host_cells_atoms_by_number_of_bonds_in_r2scan": {"Ga": {"4": 10, "5": 4, "6": 1}, "In": {"5": 8, "6": 7}, "O": {"3": 29, "4": 31}, "Zn": {"3": 1, "4": 10, "5": 4}}, "structure_before_relaxing_made_from_the_r2scan_host": {"lattice_angstrom": [[10.852, 0.009, 0.116], [0.005, 11.096, 0.023], [0.115, 0.02, 10.898]], "positions_angstrom": {"Ga1": [1.98, 8.16, 0.97], "Ga2": [5.51, 4.21, 3.62], "Ga3": [10.78, 1.68, 2.45], "Ga4": [3.16, 4.22, 8.77], "Ga5": [2.85, 0.72, 4.8], "Ga6": [7.01, 8.14, 6.9], "Ga7": [9.15, 3.21, 10.74], "Ga8": [-0.01, 5.17, 2.72], "Ga9": [3.76, 7.09, 9.47], "Ga10": [5.55, 5.18, 7.57], "Ga11": [4.86, 7.73, 2.02], "Ga12": [4.9, 6.99, 5.09], "Ga13": [1.64, 10.48, 9.37], "Ga14": [3.97, 1.52, 7.95], "Ga15": [0.06, 2.41, 5.04], "In16": [0.74, 5.44, 10.12], "In17": [9.33, 0.13, 10.84], "In18": [3.83, 9.48, 6.91], "In19": [6.89, 8.58, 10.39], "In20": [1.81, 6.89, 6.87], "In21": [9.7, 8.4, 8.48], "In22": [9.42, 7.43, 0.89], "In23": [10.63, 9.72, 3.07], "In24": [7.03, 9.74, 2.78], "In25": [8.84, 0.07, 5.67], "In26": [7.78, 1.88, 2.81], "In27": [2.65, 11.22, 1.82], "In28": [6.36, 1.34, 10.68], "In29": [6.59, 5.05, 0.94], "O30": [7.24, 0.03, 4.24], "O31": [2.4, 2.44, 8.46], "O32": [6.36, 2.83, 1.26], "O33": [9.89, 6.07, 4.13], "O34": [5.69, 9.21, 1.35], "O35": [6.45, 10.56, 9.72], "O36": [4.61, 5.48, 9.2], "O37": [4.25, 0.77, 0.54], "O38": [7.52, 0.29, 1.38], "O39": [4.84, 8.38, 10.06], "O40": [3.23, 7.75, 5.34], "O41": [2.32, 6.85, 10.66], "O42": [8.4, 1.73, 9.76], "O43": [2.53, 4.11, 10.57], "O44": [-0.14, 0.96, 6.41], "O45": [4.26, 1.05, 6.19], "O46": [8.71, 8.5, 2.8], "O47": [10.74, 3.49, 9.83], "O48": [7.59, 7.55, 8.59], "O49": [2.96, 8.03, 8.11], "O50": [9.97, 6.67, 9.68], "O51": [7.92, 4.44, 10.33], "O52": [2.38, 10.36, 5.8], "O53": [7.41, 1.24, 6.77], "O54": [4.79, 6.08, 1.21], "O55": [9.07, 9.21, 10.45], "O56": [1.63, 5.49, 5.31], "O57": [1.62, 2.02, 1.53], "O58": [10.26, 9.62, 5.09], "O59": [10.41, 0.04, 1.59], "O60": [4.02, 0.57, 3.37], "O61": [1.85, 5.41, 2.53], "O62": [0.33, 8.14, 1.71], "O63": [2.05, 2.44, 4.96], "O64": [2.31, 9.88, 11.06], "O65": [9.35, 2.55, 1.52], "O66": [4.03, 3.65, 2.54], "O67": [5.84, 9.59, 6.77], "O68": [3.09, 8.12, 2.42], "O69": [3.36, 10.88, 8.65], "O70": [6.24, 2.58, 4.07], "O71": [5.53, 6.85, 6.8], "O72": [7.85, 7.39, 5.49], "O73": [10.42, 3.55, 6.54], "O74": [10.58, 7.14, 6.85], "O75": [5.79, 7.75, 3.66], "O76": [4.19, 3.95, 7.16], "O77": [1.3, 11.23, 3.43], "O78": [8.48, 9.68, 7.24], "O79": [10.24, 5.44, 1.14], "O80": [9.61, 1.44, 4.08], "O81": [7.25, 4.56, 7.67], "O82": [7.41, 6.98, 0.69], "O83": [0.5, 0.83, 9.68], "O84": [4.46, 5.23, 4.71], "O85": [0.61, 9.52, 8.22], "O86": [7.01, 5.08, 3.0], "O87": [1.76, 5.32, 8.25], "O88": [5.48, 2.07, 8.86], "O89": [0.21, 3.41, 3.37], "Zn90": [6.93, 10.81, 7.91], "Zn91": [4.45, 10.25, 10.31], "Zn92": [3.23, 5.01, 1.14], "Zn93": [7.74, 6.73, 3.68], "Zn94": [10.51, 5.32, 5.87], "Zn95": [1.59, 2.38, 10.54], "Zn96": [7.19, 2.69, 8.01], "Zn97": [9.67, 7.8, 5.23], "Zn98": [2.2, 3.36, 3.05], "Zn99": [2.99, 4.13, 5.66], "Zn100": [5.96, 1.13, 5.34], "Zn101": [0.63, 10.22, 6.4], "Zn102": [4.82, 1.91, 2.2], "Zn103": [8.26, 5.74, 8.96], "Zn104": [2.43, 6.71, 3.83], "Mo105": [0.25, 2.29, 8.01]}}, "gap_in_hse06_ev": 2.77, "gap_in_r2scan_ev": 1.54, "levels": [{"charges": "+3/+2", "above_valence_edge_in_hse06_ev": 2.51, "below_conduction_edge_in_hse06_ev": 0.25, "above_valence_edge_in_r2scan_ev": 1.74}, {"charges": "+2/+1", "above_valence_edge_in_hse06_ev": 2.97, "below_conduction_edge_in_hse06_ev": -0.2, "above_valence_edge_in_r2scan_ev": 2.14, "notes_on_hse06": ["Here it lies above the conduction edge, so charge +1 is at best metastable."]}, {"charges": "+1/0", "above_valence_edge_in_hse06_ev": 3.66, "below_conduction_edge_in_hse06_ev": -0.89, "above_valence_edge_in_r2scan_ev": 2.71, "notes_on_hse06": ["Here it lies above the conduction edge, so charge 0 is at best metastable."]}, {"charges": "0/−1", "above_valence_edge_in_hse06_ev": null, "below_conduction_edge_in_hse06_ev": null, "notes_on_hse06": ["Here there is no value, as a carrier is spread over the cell at charge −1."]}], "vertical_levels": [{"from_charge": "+2", "to_charge": "+3", "above_valence_edge_in_hse06_ev": 0.61, "below_conduction_edge_in_hse06_ev": 2.15}, {"from_charge": "+1", "to_charge": "+2", "above_valence_edge_in_hse06_ev": 1.79, "below_conduction_edge_in_hse06_ev": 0.98}, {"from_charge": "0", "to_charge": "+1", "above_valence_edge_in_hse06_ev": 1.53, "below_conduction_edge_in_hse06_ev": 1.24}], "u_by_charge_in_hse06_ev": {"+2": 0.46, "+1": 0.69}, "states_in_hse06": [{"charge": "+3", "unpaired_electrons": 0, "lowest_of_the_charges_tried_at_fermi_levels": "below 2.51 eV", "formation_energy_in_r2scan_ev": -5.59, "correction_included_in_hse06_ev": 0.59, "bonds_of_the_added_Mo": "O at 1.74, O at 1.76, O at 1.76, O at 2.01, O at 2.03 Å", "other_minima": [{"uncorrected_energy_over_this_in_hse06_ev": 0.55, "unpaired_electrons": 0}], "unpaired_electrons_tried_in_either_method": [0], "starts": {"HSE06": 2, "r²SCAN": 9}, "largest_force_ev_per_angstrom": 0.04, "relaxed_positions_of_atoms_that_moved_over_0.15_angstrom": {"Ga1": [1.82, 8.47, 0.65], "Ga2": [5.69, 4.11, 4.35], "Ga3": [11.09, 1.81, 2.54], "Ga4": [3.3, 4.58, 8.68], "Ga6": [7.06, 8.65, 6.86], "Ga7": [9.27, 3.6, 11.49], "Ga8": [0.04, 5.01, 2.85], "Ga9": [3.62, 7.42, 9.25], "Ga10": [6.05, 6.02, 7.51], "Ga11": [4.73, 8.2, 1.92], "Ga13": [1.69, 10.76, 9.07], "Ga14": [4.12, 1.6, 7.77], "Ga15": [-0.11, 2.52, 5.23], "In16": [0.68, 5.24, 9.91], "In17": [8.14, -0.33, 11.27], "In18": [4.07, 9.56, 6.88], "In19": [6.74, 8.35, 10.22], "In20": [1.87, 6.82, 6.62], "In21": [9.85, 8.41, 8.61], "In22": [9.29, 7.23, 0.85], "In23": [10.46, 9.56, 2.91], "In24": [7.21, 9.16, 3.28], "In25": [8.94, -0.04, 5.9], "In26": [8.08, 1.35, 3.11], "In27": [2.69, 11.15, 1.62], "In28": [5.96, 2.31, 10.75], "In29": [6.18, 5.15, 1.28], "O30": [7.3, -0.23, 4.42], "O31": [1.3, 1.49, 9.22], "O32": [4.84, 3.44, 1.38], "O33": [9.96, 5.95, 4.28], "O34": [6.24, 9.12, 1.35], "O35": [6.69, 10.59, 9.84], "O36": [4.61, 5.87, 8.78], "O37": [3.94, 1.01, 0.14], "O38": [6.76, 1.16, 1.38], "O39": [4.69, 8.65, 9.99], "O40": [3.15, 7.17, 4.99], "O41": [2.26, 7.0, 10.51], "O42": [8.48, 2.17, 9.05], "O43": [2.63, 4.21, 10.38], "O44": [-0.53, 1.01, 7.31], "O45": [4.32, 1.23, 5.98], "O46": [8.73, 7.84, 2.76], "O47": [10.45, 3.42, 10.03], "O48": [7.25, 7.41, 8.35], "O49": [2.83, 8.2, 7.82], "O50": [9.95, 6.52, 9.72], "O51": [7.51, 3.83, 11.04], "O52": [2.62, 10.13, 5.51], "O53": [7.58, 1.42, 6.64], "O54": [4.57, 6.46, 1.33], "O55": [8.85, 8.89, 10.46], "O56": [1.5, 5.05, 5.49], "O57": [1.81, 2.21, 1.51], "O58": [10.38, 9.57, 5.0], "O59": [8.75, -0.56, 2.26], "O60": [3.73, 0.85, 3.22], "O61": [1.84, 5.21, 2.33], "O62": [0.26, 8.1, 1.48], "O63": [1.63, 1.9, 5.4], "O64": [1.92, 10.15, 10.76], "O65": [9.46, 2.17, 1.71], "O66": [3.84, 3.97, 4.1], "O67": [6.01, 10.22, 6.95], "O68": [3.11, 9.03, 1.86], "O69": [3.45, 11.03, 8.39], "O70": [6.4, 2.43, 4.05], "O71": [5.34, 7.73, 6.71], "O72": [7.71, 7.85, 5.25], "O73": [9.85, 3.56, 6.54], "O75": [5.45, 8.06, 3.63], "O76": [3.38, 3.23, 7.54], "O77": [0.86, 11.17, 2.67], "O78": [8.65, 9.55, 7.32], "O79": [10.03, 5.13, 1.29], "O80": [9.7, 1.28, 4.47], "O81": [7.31, 4.77, 7.95], "O82": [7.35, 6.51, 0.18], "O83": [-0.95, 0.34, 10.06], "O84": [5.6, 5.39, 5.72], "O85": [0.6, 9.7, 8.08], "O86": [6.78, 5.12, 3.24], "O87": [1.8, 5.51, 8.22], "O88": [5.6, 1.93, 8.78], "O89": [0.2, 3.32, 3.53], "Zn90": [6.93, 11.57, 8.22], "Zn91": [4.68, 10.6, 10.04], "Zn92": [2.98, 5.6, 0.82], "Zn93": [8.06, 6.33, 3.88], "Zn94": [10.43, 5.28, 6.12], "Zn95": [2.46, 2.26, 10.56], "Zn96": [8.05, 3.17, 7.26], "Zn98": [3.03, 3.35, 2.42], "Zn99": [2.67, 3.52, 5.76], "Zn100": [6.1, 0.89, 5.46], "Zn101": [0.9, 9.88, 6.21], "Zn102": [5.25, 1.76, 2.56], "Zn103": [8.13, 5.65, 9.41], "Zn104": [2.63, 5.67, 3.98], "Mo105": [-0.68, 1.64, 8.95]}}, {"charge": "+2", "unpaired_electrons": 1, "carriers": "on or beside the defect", "lowest_of_the_charges_tried_at_fermi_levels": "above 2.51 eV", "formation_energy_in_r2scan_ev": -3.85, "correction_included_in_hse06_ev": 0.28, "bonds_of_the_added_Mo": "O at 1.73, O at 1.97, O at 2.04, O at 2.05, O at 2.08, O at 2.17 Å", "atoms_with_most_spin": [{"atom": "Mo105", "spin": 0.83}], "other_minima": [{"uncorrected_energy_over_this_in_hse06_ev": 0.59, "unpaired_electrons": 1, "carriers": "some spread over the cell"}], "unpaired_electrons_tried_in_either_method": [1], "starts": {"HSE06": 3, "r²SCAN": 14}, "largest_force_ev_per_angstrom": 0.011, "relaxed_positions_of_atoms_that_moved_over_0.15_angstrom": {"Ga1": [1.81, 8.45, 0.68], "Ga2": [5.67, 4.17, 4.28], "Ga3": [10.94, 1.74, 2.56], "Ga4": [3.35, 4.62, 8.7], "Ga5": [3.08, 0.72, 4.85], "Ga6": [7.05, 8.68, 6.79], "Ga7": [9.39, 3.65, 11.39], "Ga8": [-0.04, 5.05, 2.88], "Ga9": [3.63, 7.41, 9.3], "Ga10": [6.1, 6.1, 7.52], "Ga11": [4.67, 8.15, 1.97], "Ga13": [0.85, 10.85, 9.48], "Ga14": [4.26, 1.68, 7.73], "Ga15": [0.03, 2.31, 5.3], "In16": [0.81, 5.44, 9.94], "In17": [8.45, -0.03, 11.02], "In18": [4.01, 9.66, 7.07], "In19": [6.78, 8.51, 10.24], "In20": [1.84, 6.93, 6.62], "In22": [9.29, 7.3, 0.84], "In23": [10.39, 9.56, 2.93], "In24": [7.18, 9.26, 3.09], "In25": [8.97, -0.01, 5.75], "In26": [7.98, 1.42, 2.99], "In27": [2.66, 11.16, 1.65], "In28": [6.0, 2.36, 10.65], "In29": [6.28, 5.22, 1.23], "O30": [7.33, -0.2, 4.3], "O31": [1.33, 1.56, 9.0], "O32": [4.91, 3.61, 1.16], "O33": [9.89, 5.89, 4.39], "O34": [6.09, 9.13, 1.32], "O35": [6.73, 10.75, 9.84], "O36": [4.69, 5.89, 8.83], "O37": [3.95, 1.11, 0.18], "O38": [6.76, 1.26, 1.27], "O39": [4.73, 8.72, 9.89], "O40": [3.15, 7.29, 4.98], "O41": [2.31, 6.98, 10.56], "O42": [8.7, 2.14, 8.8], "O43": [2.65, 4.18, 10.35], "O44": [-0.2, 0.92, 6.74], "O45": [4.41, 1.42, 5.92], "O46": [8.71, 7.89, 2.78], "O47": [10.56, 3.64, 9.94], "O48": [7.37, 7.53, 8.35], "O49": [2.85, 8.19, 7.86], "O51": [7.65, 3.95, 10.84], "O52": [2.58, 10.27, 5.68], "O53": [7.56, 1.42, 6.57], "O54": [4.56, 6.42, 1.37], "O55": [8.88, 9.01, 10.46], "O56": [1.55, 5.16, 5.46], "O57": [1.71, 2.17, 1.53], "O59": [8.75, -0.5, 2.11], "O60": [3.83, 0.76, 3.18], "O61": [1.77, 5.23, 2.36], "O62": [0.24, 8.11, 1.5], "O63": [1.87, 2.1, 4.97], "O64": [1.88, 10.18, 10.82], "O65": [9.43, 2.21, 1.61], "O66": [3.81, 4.08, 4.03], "O67": [5.96, 10.22, 6.75], "O68": [3.08, 9.03, 1.88], "O69": [3.71, 11.2, 8.43], "O70": [6.32, 2.47, 3.93], "O71": [5.37, 7.71, 6.76], "O72": [7.77, 7.84, 5.3], "O73": [10.46, 3.41, 6.9], "O75": [5.51, 8.04, 3.64], "O76": [3.42, 3.28, 7.53], "O77": [0.83, 11.14, 2.69], "O79": [9.96, 5.19, 1.34], "O80": [9.69, 1.38, 4.29], "O81": [7.41, 4.88, 7.86], "O82": [7.35, 6.62, 0.16], "O83": [-0.74, 0.61, 9.89], "O84": [5.58, 5.41, 5.7], "O86": [6.83, 5.13, 3.2], "O87": [1.89, 5.58, 8.2], "O88": [5.79, 2.25, 8.64], "O89": [0.23, 3.34, 3.54], "Zn90": [7.09, 11.29, 8.06], "Zn91": [4.64, 10.67, 10.07], "Zn92": [3.22, 5.13, 0.99], "Zn93": [8.0, 6.4, 3.93], "Zn94": [10.5, 5.19, 6.19], "Zn95": [2.4, 2.24, 10.55], "Zn96": [7.35, 3.03, 7.57], "Zn98": [2.32, 3.22, 3.05], "Zn99": [2.78, 3.69, 5.79], "Zn100": [6.11, 0.88, 5.34], "Zn101": [0.82, 10.27, 6.43], "Zn102": [5.08, 1.98, 2.38], "Zn103": [8.17, 5.59, 9.48], "Zn104": [2.63, 5.85, 3.92], "Mo105": [-0.45, 2.16, 8.4]}}, {"charge": "+1", "unpaired_electrons": 2, "carriers": "on or beside the defect", "formation_energy_in_r2scan_ev": -1.71, "correction_included_in_hse06_ev": 0.01, "bonds_of_the_added_Mo": "O at 1.90, O at 2.02, O at 2.10, O at 2.12, O at 2.15, O at 2.15 Å", "atoms_with_most_spin": [{"atom": "Mo105", "spin": 1.62}], "unpaired_electrons_tried_in_either_method": [0, 2], "starts": {"HSE06": 1, "r²SCAN": 13}, "largest_force_ev_per_angstrom": 0.033, "relaxed_positions_of_atoms_that_moved_over_0.15_angstrom": {"Ga1": [1.82, 8.43, 0.68], "Ga2": [5.67, 4.16, 4.3], "Ga3": [10.93, 1.74, 2.53], "Ga4": [3.37, 4.62, 8.69], "Ga5": [3.1, 0.72, 4.85], "Ga6": [7.08, 8.7, 6.83], "Ga7": [9.35, 3.65, 11.36], "Ga8": [-0.06, 5.04, 2.88], "Ga9": [3.64, 7.42, 9.31], "Ga10": [6.11, 6.1, 7.52], "Ga11": [4.65, 8.15, 1.99], "Ga13": [0.99, 10.85, 9.42], "Ga14": [4.27, 1.68, 7.75], "Ga15": [0.02, 2.28, 5.29], "In16": [0.8, 5.4, 9.92], "In17": [8.51, 0.04, 10.96], "In18": [4.06, 9.66, 7.08], "In19": [6.79, 8.55, 10.25], "In20": [1.85, 6.93, 6.62], "In22": [9.29, 7.3, 0.84], "In23": [10.37, 9.57, 2.9], "In24": [7.17, 9.29, 3.05], "In25": [8.99, -0.02, 5.74], "In26": [7.96, 1.42, 2.98], "In27": [2.66, 11.16, 1.64], "In28": [6.05, 2.42, 10.64], "In29": [6.27, 5.25, 1.25], "O30": [7.33, -0.2, 4.31], "O31": [1.42, 1.56, 8.99], "O32": [4.89, 3.63, 1.16], "O33": [9.89, 5.89, 4.39], "O34": [6.04, 9.15, 1.32], "O35": [6.75, 10.74, 9.85], "O36": [4.7, 5.89, 8.83], "O37": [3.96, 1.11, 0.21], "O38": [6.74, 1.29, 1.27], "O39": [4.74, 8.73, 9.88], "O40": [3.16, 7.27, 4.97], "O41": [2.3, 6.98, 10.55], "O42": [8.58, 2.02, 9.03], "O43": [2.65, 4.18, 10.35], "O44": [-0.18, 0.86, 6.66], "O45": [4.43, 1.41, 5.93], "O46": [8.7, 7.91, 2.78], "O47": [10.51, 3.66, 9.94], "O48": [7.36, 7.54, 8.37], "O49": [2.89, 8.18, 7.84], "O51": [7.6, 4.01, 10.88], "O52": [2.63, 10.26, 5.67], "O53": [7.63, 1.45, 6.55], "O54": [4.53, 6.42, 1.4], "O55": [8.9, 9.02, 10.46], "O56": [1.53, 5.15, 5.46], "O57": [1.71, 2.18, 1.53], "O58": [10.4, 9.56, 5.0], "O59": [8.72, -0.49, 2.07], "O60": [3.83, 0.76, 3.18], "O61": [1.75, 5.22, 2.35], "O62": [0.24, 8.11, 1.5], "O63": [1.87, 2.09, 4.95], "O64": [1.96, 10.14, 10.79], "O65": [9.41, 2.2, 1.58], "O66": [3.8, 4.08, 4.04], "O67": [6.01, 10.25, 6.82], "O68": [3.05, 9.01, 1.93], "O69": [3.72, 11.2, 8.44], "O70": [6.3, 2.47, 3.92], "O71": [5.39, 7.73, 6.76], "O72": [7.79, 7.83, 5.34], "O73": [10.36, 3.37, 6.86], "O75": [5.52, 8.05, 3.65], "O76": [3.45, 3.3, 7.52], "O77": [0.81, 11.13, 2.63], "O78": [8.58, 9.76, 7.37], "O79": [9.9, 5.19, 1.37], "O80": [9.7, 1.35, 4.24], "O81": [7.43, 4.88, 7.88], "O82": [7.34, 6.66, 0.18], "O83": [-0.61, 0.55, 9.9], "O84": [5.58, 5.41, 5.71], "O86": [6.81, 5.15, 3.23], "O87": [1.9, 5.57, 8.19], "O88": [5.79, 2.26, 8.64], "O89": [0.21, 3.33, 3.53], "Zn90": [7.23, 11.38, 8.12], "Zn91": [4.68, 10.69, 10.08], "Zn93": [7.99, 6.42, 3.95], "Zn94": [10.49, 5.16, 6.2], "Zn95": [2.41, 2.24, 10.55], "Zn96": [7.5, 3.01, 7.7], "Zn98": [2.3, 3.21, 3.07], "Zn99": [2.76, 3.68, 5.8], "Zn100": [6.15, 0.9, 5.39], "Zn101": [0.85, 10.25, 6.38], "Zn102": [5.07, 1.97, 2.34], "Zn103": [8.17, 5.64, 9.48], "Zn104": [2.62, 5.84, 3.91], "Mo105": [-0.44, 2.08, 8.41]}}, {"charge": "0", "unpaired_electrons": 3, "carriers": "on or beside the defect", "formation_energy_in_r2scan_ev": 1.0, "bonds_of_the_added_Mo": "O at 2.04, O at 2.08, O at 2.12, O at 2.13, O at 2.14 Å", "atoms_with_most_spin": [{"atom": "Mo105", "spin": 2.45}], "unpaired_electrons_tried_in_either_method": [1, 3], "starts": {"HSE06": 1, "r²SCAN": 13}, "largest_force_ev_per_angstrom": 0.025, "relaxed_positions_of_atoms_that_moved_over_0.15_angstrom": {"Ga1": [1.95, 8.27, 0.84], "Ga3": [10.82, 1.46, 2.51], "Ga5": [2.96, 0.74, 4.91], "Ga7": [9.48, 3.79, 11.23], "Ga11": [4.8, 7.89, 2.04], "In23": [10.67, 9.58, 3.04], "In24": [7.21, 9.85, 2.63], "In27": [2.74, 11.0, 1.89], "O31": [2.61, 2.44, 8.7], "O34": [5.88, 9.16, 1.32], "O38": [7.51, 0.42, 1.25], "O40": [3.1, 7.64, 5.28], "O42": [8.75, 1.61, 9.27], "O51": [7.95, 4.32, 10.44], "O54": [4.73, 6.2, 1.3], "O56": [1.58, 5.3, 5.5], "O57": [1.61, 1.87, 1.5], "O59": [10.15, -0.09, 1.68], "O61": [1.77, 5.56, 2.51], "O64": [2.18, 9.97, 10.93], "O68": [3.14, 8.72, 2.15], "O73": [10.34, 3.46, 6.66], "O79": [10.16, 5.29, 1.2], "O82": [7.45, 6.87, 0.42], "O87": [1.95, 5.38, 8.3], "Zn93": [7.56, 6.82, 3.64], "Zn94": [10.45, 5.23, 5.99], "Zn96": [7.4, 2.66, 8.05], "Zn98": [2.18, 3.14, 3.01], "Zn99": [2.97, 4.0, 5.82], "Zn103": [8.22, 5.74, 9.13], "Zn104": [2.43, 6.33, 4.05], "Mo105": [-0.4, 2.17, 8.18]}}, {"charge": "−1", "unpaired_electrons": 2, "carriers": "some spread over the cell", "bonds_of_the_added_Mo": "O at 2.04, O at 2.08, O at 2.11, O at 2.13, O at 2.14 Å", "atoms_with_most_spin": [{"atom": "Mo105", "spin": 2.43}], "other_minima": [{"uncorrected_energy_over_this_in_hse06_ev": 0.03, "unpaired_electrons": 4}], "unpaired_electrons_tried_in_either_method": [0, 2, 4], "starts": {"HSE06": 4, "r²SCAN": 18}, "largest_force_ev_per_angstrom": 0.034, "relaxed_positions_of_atoms_that_moved_over_0.15_angstrom": {"Ga1": [1.95, 8.27, 0.84], "Ga3": [10.83, 1.47, 2.51], "Ga7": [9.48, 3.77, 11.21], "Ga11": [4.79, 7.89, 2.04], "In23": [10.7, 9.57, 3.06], "In24": [7.23, 9.85, 2.62], "In27": [2.74, 11.0, 1.89], "O31": [2.6, 2.45, 8.68], "O34": [5.88, 9.16, 1.32], "O38": [7.52, 0.42, 1.24], "O40": [3.08, 7.64, 5.26], "O42": [8.76, 1.61, 9.25], "O46": [8.68, 8.37, 2.72], "O51": [7.95, 4.3, 10.43], "O54": [4.72, 6.2, 1.29], "O56": [1.58, 5.3, 5.5], "O57": [1.62, 1.87, 1.49], "O59": [10.19, -0.09, 1.68], "O64": [2.18, 9.97, 10.93], "O68": [3.14, 8.72, 2.16], "O73": [10.33, 3.45, 6.66], "O79": [10.16, 5.28, 1.19], "O82": [7.44, 6.86, 0.41], "O87": [1.95, 5.39, 8.29], "Zn93": [7.56, 6.82, 3.64], "Zn94": [10.44, 5.23, 6.0], "Zn96": [7.41, 2.66, 8.05], "Zn98": [2.18, 3.15, 3.01], "Zn99": [2.97, 4.0, 5.8], "Zn103": [8.22, 5.73, 9.13], "Zn104": [2.4, 6.34, 4.03], "Mo105": [-0.39, 2.17, 8.18]}}]}